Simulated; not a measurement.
{"property": "binding energies and charge levels of a defect pair", "host": "rutile SnO₂", "formula": "SnO2", "space_group": "P4_2/mnm", "defect": "Ga on a site of Sn next to Ta on a site of Sn", "symbol": "Ga_Sn–Ta_Sn", "method": "The defects' values and the gaps are calculated by DFT, and not measured. The main ones are the hybrid HSE06's, with PBE0's and r²SCAN's beside them where those were obtained. The program is the DFT code (and for some runs version 0.2.0), a plane-wave PAW code, at 420 eV, with one mean-value k-point in each supercell. In every functional the cell is held at r²SCAN's lattice, and the host's sites and the distances between them are r²SCAN's. At each charge r²SCAN relaxed many starts in the small cell (sites, bonds made or broken, spins and random moves), and the best of those in the main cell. HSE06 then relaxed the best few at the charges that might be stable, with further starts where a carrier might settle on one atom. PBE0, whose gap is wider, relaxed HSE06's lowest states again. Charged cells have Kumagai and Oba's correction (Phys. Rev. B 89, 195205), by our own code, with the static permittivity. Band edges are the perfect crystal's in the same functional, a hybrid's from a coarse mesh plus r²SCAN's change to a fine one, and they aren't shifted to the measured gap. As a check of the size, r²SCAN's lowest structures were relaxed again in the large cell. There is no spin–orbit coupling, dispersion term or vibrational energy. Each run's spin is collinear and fixed. Open shells with no net spin were tried only on dangling bonds in a covalent crystal, or where some moments had turned over by themselves. Holes on separate anions were mostly tried only with parallel spins, so their net spin is undecided.", "known_error": "Against 60 measured levels of pairs, most of them in Si and none a deep one in an oxide, this method's HSE06 missed by 0.09 eV on average and by at most 0.42, so close levels or spins may be in the wrong order, and 14 of the 60 came out metastable or at or beyond a band's edge. Against 18 measured binding energies HSE06 missed by 0.21 eV on average and by at most 0.74, nearly always binding too strongly. Other functionals' values weren't checked against measurements. Levels in wide-gap oxides and nitrides are probably less sure, since they move with the share of exact exchange. The large cell moved about 95% of r²SCAN's levels and bindings by 0.09 eV or less, though it tends to move a layered host's further. Searching 61 defects again, with three times the random moves, found a lower state in HSE06 for 5 of them, by 0.2 to 0.5 eV, and at 7 of 183 stable charges.", "definitions": "The two parts are nearest neighbours of their kinds of site, and an interstitial lies beside its partner or on an atom beside it. A binding energy is the separate parts' energy less the pair's, so it's positive where they attract. At a fixed charge the parts share it in the cheapest way that their counted states allow, which may leave a hole (h⁺) or an electron (e⁻) to the crystal. At a given Fermi level each has its own stable charge, and electrons come and go at that level. A neutral defect is the lowest of its neutral state and its charged ones with their carriers given to the crystal, at the band's edge or self-trapped. Each charge has the lowest sites, shape and spin that were found for it, so a level may join states on unlike sites. Levels are thermodynamic. Stable charges, structures and unlabelled values are HSE06's. A level at or just beyond an edge is of a localised state, and may lie inside the real gap, above all where HSE06's is too narrow. Another functional's values are for the same charges, from its own valence band, and may lie outside its own gap. They're left out where no such state was obtained in it, or its lowest isn't counted. A state isn't counted if a carrier has over 30% of its weight spread on the far half of the atoms, so shallow, hydrogen-like levels are missing, and such a donor or acceptor shows as charged across the gap. Nor is one in which the host breaks down at an extreme charge, by joining its anions with more holes than the parts bring or by further atoms leaving their sites, though most that have a milder charge's shape do count, as do most pairs with v_O at +2. Such states weren't searched in full. A state's energy is its cell's less the perfect cell's, with its electrons exchanged at the valence band's top and no reservoir for its atoms. Its nearest atoms are in Å from its middle. An atom's moment is the spin in its share of the cell, which can be a neighbour's dangling bond's. A small v is a vacancy.", "notes_with_values_in_HSE06_unless_they_name_another_method": [], "band_gap_eV": {"HSE06": 2.84, "PBE0": 3.55, "r2SCAN": 1.77}, "binding_energies": {"at_fixed_charge": [{"reaction": "Ga_Sn(0) + Ta_Sn(+1) → Ga_Sn–Ta_Sn(+1)", "binding_eV": {"HSE06": 0.2, "PBE0": 0.2}}, {"reaction": "Ga_Sn(-1) + Ta_Sn(+1) → Ga_Sn–Ta_Sn(0)", "binding_eV": {"HSE06": 0.55, "PBE0": 0.55, "r2SCAN": 0.53, "r2SCAN_in_the_large_cell": 0.54}}], "by_fermi_level_in_HSE06": [{"fermi_level": "the valence band's top", "reaction": "Ga_Sn(+1) + Ta_Sn(+1) + e⁻ → Ga_Sn–Ta_Sn(+1)", "binding_eV": {"HSE06": -0.16}}, {"fermi_level": "mid-gap", "reaction": "Ga_Sn(-1) + Ta_Sn(+1) → Ga_Sn–Ta_Sn(0)", "binding_eV": {"HSE06": 0.55}}, {"fermi_level": "the conduction band's bottom", "reaction": "Ga_Sn(-1) + Ta_Sn(+1) → Ga_Sn–Ta_Sn(0)", "binding_eV": {"HSE06": 0.55}}], "between_neutral_defects_in_HSE06": {"binding_eV": {"HSE06": 2.7}, "with_their_carriers_in_the_crystal": ["Ta_Sn(+1)"]}, "further_apart_in_r2SCAN": {"charge": 0, "about": "Some pairings beyond nearest neighbours, on the nearest pair's kinds of site, each relaxed once at its spin, with no search. A negative energy means that it's bound more strongly.", "pairings": [{"sites_apart_Å": 4.76, "energy_above_the_nearest_pair_eV": {"r2SCAN": 0.24}}]}}, "stable_charges_in_HSE06": [1, 0], "charge_transition_levels": [{"transition": "(+1/0)", "above_valence_band_eV": {"HSE06": 0.34, "PBE0": 0.73}, "below_conduction_band_in_HSE06_eV": 2.5}], "parts_alone": {"Ga_Sn": {"stable_charges_in_HSE06": [1, 0, -1], "charge_transition_levels": [{"transition": "(+1/0)", "above_valence_band_eV": {"HSE06": 0.36, "PBE0": 0.75}, "below_conduction_band_in_HSE06_eV": 2.48}, {"transition": "(0/-1)", "above_valence_band_eV": {"HSE06": 0.68, "PBE0": 1.08, "r2SCAN": 0.15, "r2SCAN_in_the_large_cell": 0.14}, "below_conduction_band_in_HSE06_eV": 2.16}]}, "Ta_Sn": {"stable_charges_in_HSE06": [1], "charge_transition_levels": []}}, "states": [{"method": "HSE06", "charge": 2, "stable_for_fermi_levels_eV": null, "net_spin_μB": 2, "structure": "One Ga lies on a 6-fold site of Sn, with 6 O at 1.91 to 2.19 Å. One Ta lies on a 6-fold site of Sn, with 6 O at 1.99 to 2.02 Å. Those two atoms are 3.52 Å apart. Its largest moments, in μB, are 0.91 on O and 0.90 on O.", "energy_eV": {"HSE06": -1664.163}, "of_which_Kumagai_Oba_correction_eV": 0.426}, {"method": "HSE06", "charge": 1, "stable_for_fermi_levels_eV": [0.0, 0.34], "net_spin_μB": 1, "structure": "One Ta lies on a 6-fold site of Sn, with 6 O at 1.90 to 2.06 Å. One Ga lies on a 6-fold site of Sn, with 6 O at 1.94 to 2.26 Å. Those two atoms are 3.11 Å apart. Its largest moments, in μB, are 0.90 on O.", "energy_eV": {"HSE06": -1664.223}, "of_which_Kumagai_Oba_correction_eV": 0.068, "nearest_atoms": ["Ta -0.08 0.08 1.55", "Ga 0.08 -0.08 -1.55", "O -0.98 0.98 0.14", "O 0.86 -0.86 -3.15", "O 0.85 -0.85 0.08", "O -1.45 -1.32 -1.57", "O 1.30 1.46 -1.57", "O 1.36 1.48 1.63", "O -1.48 -1.36 1.63", "O -0.97 0.97 3.14", "O 0.84 -0.84 3.15", "O -0.98 0.98 -3.10"], "next_state_found": {"method": "HSE06", "higher_by_eV": {"HSE06": 0.06}, "net_spin_μB": 1, "structure": "One Ta lies on a 6-fold site of Sn, with 6 O at 1.95 to 2.05 Å. One Ga lies on a 6-fold site of Sn, with 6 O at 1.88 to 2.15 Å. Those two atoms are 3.16 Å apart. Its largest moments, in μB, are 0.91 on O."}}, {"method": "HSE06", "charge": 0, "stable_for_fermi_levels_eV": [0.34, 2.84], "net_spin_μB": 0, "structure": "One Ta lies on a 6-fold site of Sn, with 6 O at 1.93 to 2.06 Å. One Ga lies on a 6-fold site of Sn, with 6 O at 1.97 to 2.17 Å. Those two atoms are 3.17 Å apart.", "energy_eV": {"HSE06": -1663.884}, "of_which_Kumagai_Oba_correction_eV": 0, "nearest_atoms": ["Ta 0.00 0.00 1.59", "Ga 0.00 0.00 -1.59", "O 0.91 -0.91 0.16", "O -0.91 0.91 0.15", "O -0.91 0.91 -3.08", "O 0.91 -0.91 -3.08", "O 1.40 1.41 -1.49", "O -1.40 -1.41 -1.49", "O 1.42 1.42 1.69", "O -1.42 -1.42 1.69", "O 0.90 -0.90 3.21", "O -0.90 0.90 3.21"], "next_state_found": {"method": "HSE06", "higher_by_eV": {"HSE06": 0.13}, "net_spin_μB": 0, "structure": "One Ga lies on a 6-fold site of Sn, with 6 O at 1.97 to 2.14 Å. One Ta lies on a 6-fold site of Sn, with 6 O at 1.93 to 2.07 Å. Those two atoms are 3.72 Å apart."}}], "search": {"charges_tried": [-2, -1, 0, 1, 2, 3], "r2SCAN_relaxations_in_the_small_cell": 254, "r2SCAN_relaxations_in_the_main_cell": 16, "HSE06_relaxations": 15}, "host_crystal": {"lattice": "relaxed in r²SCAN", "primitive_cell_Å": ["0.0000 0.0000 3.2003", "4.7600 0.0000 0.0000", "0.0000 4.7600 0.0000"], "atoms_Å": ["Sn 0.0000 0.0000 0.0000", "Sn 2.3800 2.3800 1.6002", "O 1.4560 1.4560 0.0000", "O 3.3040 3.3040 0.0000", "O 0.9240 3.8361 1.6002", "O 3.8361 0.9240 1.6002"], "static_permittivity_in_r2SCAN_xx_yy_zz": [11.9, 11.9, 9.6], "supercells": {"small": {"atoms": 72, "nearest_image_Å": 9.6}, "main": {"atoms": 120, "nearest_image_Å": 12.4, "matrix": [[-2, 2, -1], [2, -1, -2], [-2, -2, 1]], "k_point": [0.188, -0.23, 0.25]}, "large": {"atoms": 288, "nearest_image_Å": 16.5}}}, "run_times": ["search of many r²SCAN relaxations, four at a time, in the small cell, 9 runs (72 atoms): 433 to 1,145 s each on 16 vCPUs (AMD EPYC).", "r²SCAN relaxation, in the main cell, 19 runs: 39 to 183 s each on 8 vCPUs (AMD EPYC).", "HSE06 band edges, in the primitive cell (6 atoms): 9 s on 32 vCPUs (AMD EPYC).", "r²SCAN band edges, in the primitive cell, 2 runs (6 atoms): 8 s each on 32 vCPUs (AMD EPYC).", "HSE06 relaxation, in the main cell, 16 runs: 6 to 20 s each on one H100.", "r²SCAN relaxation, in the large cell, 3 runs: 4 to 8 s each on one H100.", "PBE0 relaxation, in the main cell, 4 runs: 5 to 8 s each on one H100.", "PBE0 band edges, in the primitive cell (6 atoms): 8 s on 32 vCPUs (AMD EPYC)."]}